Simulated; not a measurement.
{"formula": "ZnC4O4·2H2O", "space_group": "C2/c", "property": "phonon spectrum", "method": {"name": "harmonic phonons by finite displacements in r²SCAN", "program": "The DFT code for the forces and phonopy 4.13 for the interpolation, with our own scripts for the force constants and sums", "known_error": "In our tests of r²SCAN on insulators without moments, the highest optical frequency at Γ, without any longitudinal shift, was typically 1.3% from the measured one (91 crystals) and the entropy at 298 K 1.2% (62), with nine in ten within about 6 and 4%, but one soft polar mode was 30% too low."}, "notes": ["The force constants are from frozen waves at 6 distinct wavevectors, on a superlattice that is at least 14 Å across.", "The LO–TO splitting is from Born charges and ε∞ found by perturbation theory with r²SCAN.", "The optical frequencies at Γ are without the shift of the longitudinal modes.", "The sums over the modes are given whether or not the crystal survives to each temperature, and leave out anharmonicity and thermal expansion.", "An instability between the calculated wavevectors could be missed, as could a weak one to a uniform strain.", "The Debye temperature is that of a Debye spectrum with the same mean frequency, and can lie far from the usual one, which rests on the sound waves.", "The dispersion's lines are in the reciprocal axes of the conventional cell, and run from Γ up to the wave that doubles the primitive cell. A point with * is interpolated, which is least sure for the lowest branches, and can make a real mode imaginary. At ζ = 0 the longitudinal modes have their shift for that direction.", "Wavevectors q are in the reciprocal axes of the conventional cell.", "The remaining notes are on the crystal's structure and ground state.", "The gap in r²SCAN is typically 20 to 30% too narrow, by our tests."], "structure": {"cell": {"a": 13.133, "b": 7.17, "c": 7.753, "beta": 123.65}, "sites": [["Zn", "4c", 0.25, 0.25, 0], ["H", "8f", 0.0268, 0.1862, 0.941], ["H", "8f", 0.1388, 0.0782, 0.1329], ["C", "8f", 0.0417, 0.3716, 0.3401], ["C", "8f", 0.1397, 0.3817, 0.5564], ["O", "8f", 0.1068, 0.1293, 0.9952], ["O", "8f", 0.1257, 0.2876, 0.6797], ["O", "8f", 0.2301, 0.4824, 0.6057]], "relaxed_in": "r²SCAN", "starting_structure": "a measured one from the Crystallography Open Database"}, "values": {"has_imaginary_modes": false, "highest_frequency_cm-1": 3565, "optical_frequencies_at_gamma_cm-1": [66, 70, 80, 93, 101, 107, 118, 127, 130, 141, 142, 156, 161, 167, 169, 174, 180, 192, 200, 210, 210, 214, 219, 222, 226, 226, 232, 242, 251, 263, 287, 299, 309, 344, 359, 380, 381, 432, 447, 550, 560, 588, 606, 615, 628, 632, 636, 643, 665, 678, 692, 711, 738, 765, 768, 768, 777, 781, 797, 824, 844, 881, 889, 1057, 1058, 1370, 1380, 1399, 1409, 1554, 1572, 1572, 1588, 1613, 1629, 1630, 1636, 2282, 2282, 3441, 3446, 3446, 3454, 3526, 3528, 3534, 3544], "highest_longitudinal_frequency_at_gamma_cm-1": 3565, "frequencies_at_zone_boundary_cm-1": {"q = (1/2, 1/2, 1/2)": [31, 58, 67, 69, 83, 85, 91, 111, 122, 129, 134, 142, 143, 146, 159, 162, 165, 169, 170, 173, 180, 187, 193, 197, 211, 214, 216, 223, 232, 244, 245, 256, 286, 288, 292, 308, 341, 359, 380, 385, 437, 438, 557, 558, 600, 620, 620, 624, 636, 637, 649, 650, 690, 693, 723, 732, 767, 771, 771, 778, 781, 799, 833, 835, 883, 884, 1060, 1060, 1380, 1385, 1401, 1406, 1571, 1583, 1585, 1595, 1617, 1629, 1630, 1637, 2282, 2282, 3442, 3446, 3450, 3459, 3529, 3530, 3539, 3546], "q = (1/2, 1/2, 0)": [46, 50, 60, 77, 90, 94, 96, 109, 117, 124, 130, 137, 144, 150, 153, 154, 157, 167, 178, 178, 182, 185, 200, 205, 206, 217, 217, 223, 234, 238, 255, 256, 276, 286, 299, 308, 343, 357, 379, 382, 432, 447, 551, 562, 602, 617, 626, 630, 631, 638, 642, 662, 684, 709, 710, 742, 765, 766, 773, 779, 782, 805, 819, 848, 880, 886, 1060, 1060, 1374, 1390, 1400, 1403, 1567, 1578, 1585, 1597, 1606, 1630, 1635, 1644, 2282, 2282, 3445, 3445, 3449, 3457, 3530, 3533, 3534, 3551], "q = (1, 0, 0)": [47, 71, 75, 87, 91, 99, 101, 116, 123, 131, 142, 143, 144, 150, 157, 160, 166, 167, 168, 174, 176, 184, 188, 197, 205, 207, 220, 234, 239, 246, 247, 250, 274, 292, 302, 303, 345, 350, 377, 383, 444, 444, 548, 562, 597, 604, 617, 627, 628, 630, 644, 667, 686, 704, 710, 734, 763, 771, 776, 776, 796, 820, 821, 831, 879, 890, 1062, 1062, 1383, 1397, 1399, 1403, 1560, 1567, 1602, 1607, 1610, 1617, 1635, 1640, 2282, 2282, 3446, 3446, 3446, 3462, 3527, 3538, 3541, 3544], "q = (0, 0, 1/2)": [54, 54, 65, 65, 71, 71, 109, 109, 122, 122, 139, 139, 147, 147, 149, 149, 165, 165, 168, 168, 176, 176, 198, 198, 213, 213, 222, 222, 242, 242, 244, 244, 283, 283, 307, 307, 357, 357, 381, 381, 441, 441, 557, 557, 604, 604, 622, 622, 635, 635, 645, 645, 706, 706, 721, 721, 764, 764, 775, 775, 792, 792, 839, 839, 884, 884, 1062, 1062, 1388, 1388, 1421, 1421, 1563, 1563, 1588, 1588, 1614, 1614, 1635, 1635, 2282, 2282, 3443, 3443, 3450, 3450, 3531, 3531, 3546, 3546], "q = (1, 0, 1/2)": [56, 56, 69, 69, 76, 76, 111, 111, 123, 123, 139, 139, 144, 144, 156, 156, 164, 164, 186, 186, 190, 190, 207, 207, 221, 221, 224, 224, 234, 234, 247, 247, 284, 284, 297, 297, 342, 342, 387, 387, 437, 437, 557, 557, 594, 594, 624, 624, 634, 634, 648, 648, 689, 689, 724, 724, 767, 767, 777, 777, 792, 792, 831, 831, 886, 886, 1058, 1058, 1374, 1374, 1403, 1403, 1563, 1563, 1608, 1608, 1621, 1621, 1645, 1645, 2282, 2282, 3444, 3444, 3464, 3464, 3530, 3530, 3537, 3537]}, "dispersion_cm-1": {"(ζ, 0, 0)": {"ζ = 0": [0, 0, 0, 66, 70, 80, 93, 101, 107, 118, 127, 137, 141, 144, 156, 162, 167, 169, 176, 180, 193, 200, 210, 210, 214, 219, 223, 226, 232, 235, 242, 263, 271, 287, 299, 309, 344, 359, 381, 382, 432, 447, 556, 560, 588, 615, 622, 628, 632, 636, 652, 665, 678, 709, 711, 738, 765, 768, 773, 777, 781, 797, 824, 857, 881, 889, 1057, 1058, 1370, 1399, 1409, 1412, 1554, 1572, 1588, 1596, 1620, 1629, 1630, 1636, 2282, 2282, 3441, 3447, 3454, 3457, 3527, 3534, 3544, 3563], "ζ = 1/2*": [33, 48, 75, 80, 83, 91, 92, 104, 118, 121, 131, 139, 139, 150, 152, 156, 168, 169, 172, 175, 177, 190, 204, 207, 209, 209, 220, 223, 239, 244, 250, 258, 282, 283, 300, 306, 343, 355, 379, 383, 441, 444, 553, 559, 596, 612, 617, 628, 629, 632, 642, 662, 693, 706, 708, 736, 761, 769, 776, 777, 780, 803, 837, 847, 880, 884, 1059, 1060, 1375, 1399, 1404, 1408, 1557, 1570, 1595, 1599, 1613, 1626, 1634, 1638, 2282, 2282, 3443, 3445, 3451, 3459, 3531, 3531, 3540, 3556], "ζ = 1": [47, 71, 75, 87, 91, 99, 101, 116, 123, 131, 142, 143, 144, 150, 157, 160, 166, 167, 168, 174, 176, 184, 188, 197, 205, 207, 220, 234, 239, 246, 247, 250, 274, 292, 302, 303, 345, 350, 377, 383, 444, 444, 548, 562, 597, 604, 617, 627, 628, 630, 644, 667, 686, 704, 710, 734, 763, 771, 776, 776, 796, 820, 821, 831, 879, 890, 1062, 1062, 1383, 1397, 1399, 1403, 1560, 1567, 1602, 1607, 1610, 1617, 1635, 1640, 2282, 2282, 3446, 3446, 3446, 3462, 3527, 3538, 3541, 3544]}, "(0, ζ, 0)": {"ζ = 0": [0, 0, 0, 66, 70, 80, 94, 101, 107, 118, 130, 134, 142, 152, 157, 161, 167, 169, 174, 180, 193, 200, 210, 214, 216, 219, 222, 226, 228, 232, 249, 251, 263, 287, 300, 309, 344, 359, 380, 387, 432, 447, 550, 560, 606, 615, 627, 632, 636, 643, 651, 678, 679, 692, 711, 738, 765, 768, 774, 777, 781, 797, 826, 844, 881, 889, 1057, 1058, 1370, 1380, 1399, 1409, 1554, 1572, 1588, 1599, 1613, 1630, 1636, 1646, 2282, 2282, 3441, 3446, 3450, 3454, 3527, 3528, 3534, 3554], "ζ = 1/2*": [51, 57, 60, 63, 77, 84, 102, 115, 121, 127, 130, 137, 145, 148, 150, 156, 168, 170, 176, 180, 182, 188, 199, 201, 207, 210, 226, 229, 236, 237, 247, 252, 267, 291, 301, 309, 345, 353, 380, 383, 432, 449, 550, 562, 605, 616, 628, 629, 635, 637, 642, 668, 683, 693, 716, 742, 767, 772, 773, 775, 787, 797, 826, 839, 880, 889, 1059, 1060, 1373, 1388, 1397, 1405, 1569, 1574, 1582, 1604, 1608, 1628, 1635, 1644, 2282, 2282, 3443, 3445, 3449, 3457, 3528, 3531, 3538, 3549], "ζ = 1": [47, 71, 75, 87, 91, 99, 101, 116, 123, 131, 142, 143, 144, 150, 157, 160, 166, 167, 168, 174, 176, 184, 188, 197, 205, 207, 220, 234, 239, 246, 247, 250, 274, 292, 302, 303, 345, 350, 377, 383, 444, 444, 548, 562, 597, 604, 617, 627, 628, 630, 644, 667, 686, 704, 710, 734, 763, 771, 776, 776, 796, 820, 821, 831, 879, 890, 1062, 1062, 1383, 1397, 1399, 1403, 1560, 1567, 1602, 1607, 1610, 1617, 1635, 1640, 2282, 2282, 3446, 3446, 3446, 3462, 3527, 3538, 3541, 3544]}, "(0, 0, ζ)": {"ζ = 0": [0, 0, 0, 66, 70, 80, 93, 101, 107, 118, 127, 131, 141, 145, 156, 161, 167, 169, 180, 184, 193, 200, 210, 210, 214, 219, 225, 226, 227, 232, 242, 263, 268, 287, 299, 309, 344, 359, 380, 381, 432, 447, 554, 560, 588, 615, 623, 628, 632, 636, 652, 665, 678, 711, 714, 738, 765, 768, 769, 777, 781, 797, 824, 861, 881, 889, 1057, 1058, 1370, 1399, 1409, 1442, 1554, 1572, 1575, 1588, 1614, 1629, 1630, 1636, 2282, 2282, 3441, 3446, 3447, 3454, 3527, 3534, 3544, 3554], "ζ = 1/4*": [27, 32, 63, 66, 77, 83, 96, 102, 112, 121, 131, 139, 139, 146, 152, 154, 166, 169, 172, 174, 181, 192, 197, 203, 204, 215, 219, 226, 233, 242, 245, 260, 288, 290, 296, 301, 344, 365, 380, 382, 440, 443, 555, 560, 594, 613, 622, 625, 635, 635, 648, 653, 688, 708, 717, 734, 765, 765, 773, 777, 781, 793, 845, 845, 882, 884, 1059, 1060, 1376, 1397, 1412, 1435, 1557, 1569, 1579, 1590, 1613, 1622, 1632, 1637, 2282, 2282, 3442, 3445, 3448, 3452, 3527, 3535, 3542, 3552], "ζ = 1/2": [54, 54, 65, 65, 71, 71, 109, 109, 122, 122, 139, 139, 147, 147, 149, 149, 165, 165, 168, 168, 176, 176, 198, 198, 213, 213, 222, 222, 242, 242, 244, 244, 283, 283, 307, 307, 357, 357, 381, 381, 441, 441, 557, 557, 604, 604, 622, 622, 635, 635, 645, 645, 706, 706, 721, 721, 764, 764, 775, 775, 792, 792, 839, 839, 884, 884, 1062, 1062, 1388, 1388, 1421, 1421, 1563, 1563, 1588, 1588, 1614, 1614, 1635, 1635, 2282, 2282, 3443, 3443, 3450, 3450, 3531, 3531, 3546, 3546]}}, "density_of_states": {"bin_width_cm-1": 200, "percent_of_modes": [26, 19, 5, 19, 5, 2, 3, 5, 5, 0, 0, 2, 0, 0, 0, 0, 0, 9]}, "mean_frequency_cm-1": 874, "mean_frequency_by_element_cm-1": {"Zn": 154, "H": 1688, "C": 855, "O": 464}, "debye_temperature_of_the_mean_frequency_K": 1677, "widest_gap_cm-1": 1158, "branch_groups": [{"branches": 36, "range_cm-1": [0, 311], "kinetic_energy_percent": {"O": 60, "C": 22, "Zn": 15}}, {"branches": 2, "range_cm-1": [339, 365], "kinetic_energy_percent": {"O": 81, "C": 12}}, {"branches": 2, "range_cm-1": [377, 387], "kinetic_energy_percent": {"O": 70, "Zn": 22}}, {"branches": 2, "range_cm-1": [431, 449], "kinetic_energy_percent": {"O": 81, "C": 15}}, {"branches": 2, "range_cm-1": [548, 562], "kinetic_energy_percent": {"H": 91}}, {"branches": 12, "range_cm-1": [588, 742], "kinetic_energy_percent": {"H": 47, "C": 28, "O": 25}}, {"branches": 8, "range_cm-1": [760, 863], "kinetic_energy_percent": {"C": 44, "H": 42, "O": 14}}, {"branches": 2, "range_cm-1": [878, 890], "kinetic_energy_percent": {"O": 58, "C": 21, "H": 20}}, {"branches": 2, "range_cm-1": [1057, 1062], "kinetic_energy_percent": {"O": 52, "C": 48}}, {"branches": 4, "range_cm-1": [1370, 1442], "kinetic_energy_percent": {"C": 63, "O": 36}}, {"branches": 8, "range_cm-1": [1554, 1650], "kinetic_energy_percent": {"H": 47, "C": 35, "O": 19}}, {"branches": 2, "range_cm-1": [2282, 2283], "kinetic_energy_percent": {"C": 100}}, {"branches": 4, "range_cm-1": [3441, 3472], "kinetic_energy_percent": {"H": 95}}, {"branches": 4, "range_cm-1": [3526, 3565], "kinetic_energy_percent": {"H": 93}}], "zero_point_energy_meV_per_atom": 162.6, "vibrational_free_energy_meV_per_atom": {"50 K": 162, "100 K": 161, "200 K": 153, "298 K": 140, "600 K": 74, "1000 K": -57}, "vibrational_entropy_J_per_K_mol_atoms": {"50 K": 1.3, "100 K": 4.4, "200 K": 10.3, "298 K": 15.1, "600 K": 26.3, "1000 K": 36.3}, "isochoric_heat_capacity_J_per_K_mol_atoms": {"50 K": 2.7, "100 K": 6.4, "200 K": 10.7, "298 K": 13.5, "600 K": 18.2, "1000 K": 21.0}, "isochoric_specific_heat_at_298_K_J_per_g_K": 0.951, "mean_on_site_force_constant_N_per_m": {"Zn": 132, "H": 265, "C": 820, "O": 472}, "rms_displacement_along_one_axis_at_298_K_Å": {"Zn": 0.123, "H": 0.192, "C": 0.129, "O": 0.148}, "rms_displacement_along_one_axis_at_0_K_Å": {"Zn": 0.049, "H": 0.142, "C": 0.065, "O": 0.072}, "rms_displacement_by_axis_at_298_K_Å": {"Zn": {"a": 0.125, "b": 0.143, "c": 0.111}, "H": {"a": 0.181, "b": 0.216, "c": 0.181}, "C": {"a": 0.141, "b": 0.148, "c": 0.118}, "O": {"a": 0.15, "b": 0.17, "c": 0.142}}}, "ground_state": {"method": "r²SCAN", "program": "dft", "energy_above_hull_meV_per_atom": 222, "magnetic_order": "none"}, "notes_on_the_results": {"notes": ["The zone's boundary is listed only where a wave doubles the cell. The softest mode there has 44% of its kinetic energy on O, 39% on Zn and 16% on C."]}, "run_times": {"this_property": ["r²SCAN single point (30 atoms, 48 k-points): 19 s on 4 vCPUs (AMD EPYC).", "r²SCAN single point, 213 runs: from 5 s (30 atoms, 48 k-points) to 45 s (60 atoms, 24 k-points) on 16 vCPUs, summing to 53 min.", "r²SCAN DFPT permittivity and Born charges with their ground state (30 atoms, 36 k-points, further k-points of its own for the field's response): 15 s on 16 vCPUs (AMD EPYC).", "phonopy, phonon spectrum and thermal properties from given force constants (30 atoms): 21 s on 4 vCPUs (AMD EPYC).", "phonopy, phonon density of states from given force constants (30 atoms): 10 s on 4 vCPUs (AMD EPYC).", "phonopy, phonon dispersion from given force constants (30 atoms): 2 s on 4 vCPUs (AMD EPYC).", "Together these used 14 vCPU-hours."]}}